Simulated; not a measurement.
{"formula": "Ag2CdSiSe2S2", "space_group": "C2", "property": "point defect", "of": {"defect": "Al on Si's site"}, "method": {"name": "HSE06 supercell at one k-point, with the atoms held where r²SCAN left them after a search in PBEsol, and corrected for its size", "program": "VASP 6.6.1, with our DFT code for the band gap and the permittivities, and pydefect 0.10.1 for the correction"}, "notes": ["Charges from +3 to −1 were calculated, in a supercell of 48 atoms whose images lie 10.8 Å apart. There, at one mean-value k-point, away from Γ, VASP relaxed 14 defect structures with PBEsol, and then, with r²SCAN, the best at each charge that the defect held. A relaxation stops, often at its first step in the second functional, once it is predicted to gain under 4 meV more in the first or 8 meV in the second, and that gain is counted. One that runs out of steps may have up to 50 meV left. The size correction (after Kumagai and Oba) uses a static permittivity of 8.7 to 10.2 by axis.", "Only the nearest neighbours are listed, so longer bonds may be left out.", "The remaining notes are on the crystal's structure and ground state.", "r²SCAN puts Cu's and Ag's filled d levels too high, so such a compound's gap is typically 0.6 to 1.1 eV too narrow, and can close."], "caution": "Some of these results are doubtful; see the notes after them.", "structure": {"cell": {"a": 13.061, "b": 5.675, "c": 5.685, "beta": 115.06}, "sites": [["Ag", "4c", 0.2498, 0, 0.2875], ["Cd", "2a", 0, 0.5184, 0], ["Si", "2b", 0, 0.0255, 0.5], ["Se", "4c", 0.1207, 0.7959, 0.8344], ["S", "4c", 0.1065, 0.2337, 0.3819]], "relaxed_in": "r²SCAN", "starting_structure": "a calculated one from the Open Quantum Materials Database"}, "values": {"host_band_gap_eV": 1.72, "stable_charges": [0, -1], "transition_levels": [{"charges": "0/-1", "above_valence_band_eV": null, "below_conduction_band_eV": null}]}, "ground_state": {"method": "r²SCAN", "program": "our DFT code", "energy_above_hull_meV_per_atom": 33, "magnetic_order": "none"}, "notes_on_the_results": {"notes": ["VASP then ran HSE06 on three of the defect's structures and on the perfect cell, with the atoms held. Those are the states that were stable in r²SCAN or might become so, and the hybrid hasn't tested any other charge. The valence-band top is the perfect cell's highest level, moved by r²SCAN's step from its k-point to the true top, and the gap of 1.7 eV is HSE06's by our DFT code.", "A carrier is widely spread in the hybrid. In so small a cell its exchange with itself and the size correction then make its level too deep, so that isn't settled. In our tests such acceptors came out 0.15 to 0.35 eV deeper than measured.", "As the Fermi level rises through the gap, the defect's charge goes from 0 to −1. (0/−1) isn't settled, and came out 0.20 eV above the valence-band top and 1.51 eV below the conduction-band bottom. No positive state was found to be stable in the gap (though the crossing (+1/0) lies only 0.10 eV inside the valence band).", "Counting from the valence-band top, the study from r²SCAN's energies, in the same gap, has (0/−1) shallow, about 0.15 eV from the valence-band top by a hydrogen-like model.", "At a charge of −1, it has 2 S at 2.24 Å and 2 Se at 2.39 Å, where Si had 2 S at 2.14 Å and 2 Se at 2.29 Å. At a charge of 0, with one unpaired electron and 41% of the atoms' spin on four Se, one Ag and one S, it has 2 S at 2.24 Å and 2 Se at 2.40 Å, where Si had 2 S at 2.14 Å and 2 Se at 2.29 Å.", "At a charge of 0 a carrier has a wide orbital, which in so small a cell gains up to 0.11 eV too much by exchange with itself, so it may be bound that much less."], "on_the_method": {"known_error": "Only two deep acceptors' levels were checked, which were 0.06 and 0.13 eV deeper than measured."}}, "run_times": {"this_property": ["Our DFT code, r²SCAN single point (8 atoms, 48 k-points): 9 s on 4 vCPUs (Intel Xeon 6975P-C).", "Our DFT code, HSE06 single point with band energies (8 atoms, 75 k-points, bands at 2 k-points): 75 s on 16 vCPUs (AMD EPYC).", "Our DFT code, r²SCAN single point with band energies (8 atoms, 5×5×5 k-mesh, bands at 4 k-points): 21 s on 4 vCPUs (AMD EPYC).", "Our DFT code, r²SCAN DFPT Γ-point phonons, permittivity and Born charges with their ground state (8 atoms, 128 k-points, further k-points of its own for the field's response): 4.7 min on 16 vCPUs (Intel Xeon).", "pydefect, finite-size charge corrections, 19 runs: 2 to 3 s each on 4 vCPUs (AMD EPYC), summing to 53 s.", "Its runs, timed or not, include those on the perfect crystal, and the semilocal search for the defect's structures."]}}